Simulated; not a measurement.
{"formula": "ZrSe3", "space_group": "P2_1/m", "property": "the electronic and static permittivities, Born charges and optical vibrations at Γ", "method": {"name": "the dielectric response, starting from the crystal as relaxed in HSEsol", "program": "our DFT code", "as_run": ["Our DFT code calculated the response to a field and the vibrations at Γ by perturbation theory in HSEsol, for the relaxed crystal. The force constants come from a coarser k-mesh than usual, and are corrected by the change that r²SCAN shows between the two."], "in_general": "Perturbation theory gives the electronic permittivity and, except in most magnets, the Born charges. Where it can't take the ground state's functional, another stands in. Harmonic vibrations give the ions' part. Against measurements, r²SCAN's electronic permittivity was typically 5% off (HSE06's 2%), at worst 31% high or 66% low, and the top frequency 3%. Across 120 crystals, r²SCAN's static permittivity was typically 4% off below 20, and 21% above. Our DFT code gives the electrons' response and force constants. A repeat uses VASP. Our own scripts take slopes where runs give only forces or Berry phases, impose symmetry and sum rules, find the modes, and apply Gonze and Lee's formulas.", "caveats": ["Those differ slightly, which adds to the error of any difference between the runs, and can by itself fail a check."]}, "notes": ["Our DFT code calculated the response to a field and the vibrations at Γ by perturbation theory in HSEsol, for the relaxed crystal. The force constants come from a coarser k-mesh than usual, and are corrected by the change that r²SCAN shows between the two."], "caution": "Some of these results are doubtful; see the notes after them.", "values": {"electronic_permittivity": null, "static_permittivity": null, "refractive_index": null, "birefringence": null, "lowest_optical_vibration_at_Γ_in_cm⁻¹": null, "highest_vibration_at_Γ_without_the_longitudinal_shift_in_cm⁻¹": null, "highest_vibration_at_Γ_with_the_longitudinal_shift_in_cm⁻¹": null}, "structure": {"cell": {"a": 5.38, "b": 3.726, "c": 9.573, "beta": 97.58}, "sites": [["Zr", "2e", 0.2139, 0.25, 0.346], ["Se", "2e", 0.0435, 0.25, 0.8227], ["Se", "2e", 0.6112, 0.25, 0.8247], ["Se", "2e", 0.7373, 0.25, 0.4463]], "relaxed_in": "HSEsol", "starting_structure": "a measured one from the Crystallography Open Database"}, "notes_on_the_results": {"notes": ["This tool's values are printed only as calculated, and are too unsure to count as results. The response to a field didn't converge with the k-points of our usual mesh, and no finer one was run.", "Electronic permittivity ε∞, with the ions held: 9.25 along b, and from 5.78 to 9.82 in the plane of a and c, with a mean of 8.28. Well below the gap and above the vibrations, the mean gives a refractive index of 2.878, and the birefringence is 0.731. Light that passes straight through the layers has indices of 3.042 and 3.134, which differ by 0.093.", "Born charges in e, as means over directions: Zr +3.30 (principal values +1.82, +2.56 and +5.50), Se1 −0.76 (principal values −1.55, −0.68 and −0.06), Se2 −0.72 (principal values −1.57, −0.61 and +0.03), Se3 −1.82 (principal values −2.39, −2.03 and −1.03).", "Static permittivity, with the ions free and the cell held: 15.4 along b, and from 6.18 to 11.6 in the plane of a and c, with a mean of 11.1. For a field straight across the layers it is 6.18. Of the 2.77 that the ions add to the mean, 2.01 comes from the vibration at 199 cm⁻¹ (kinetic energy 72% Zr and 28% Se) and 0.32 from that at 234 cm⁻¹ (65% Zr and 35% Se). The lowest vibration that adds 0.1 or more is at 143 cm⁻¹ (100% Se), and adds 0.20. The polar vibrations' mean frequency, weighted by what each adds and taken over inverse squares, is 196 cm⁻¹. That leaves out those under 132 cm⁻¹, which together add only 0.07.", "Optical vibrations at Γ, without the longitudinal shift, run from 44 to 313 cm⁻¹, and number 21. The lowest one's kinetic energy is 98% Se, and the highest one's 87% Se and 13% Zr. With the field that a long polar wave brings, the highest frequency in any direction is 317 cm⁻¹, and that vibration's kinetic energy is 80% Se and 20% Zr."], "on_the_method": {"caveats": ["This tool's values are printed only as calculated, and are too unsure to count as results."]}}, "run_times": {"this_calculation": ["Our DFT code, HSEsol DFPT Γ-point phonons with their ground state (8 atoms, 18 k-points): 4.9 min on 16 vCPUs (AMD EPYC).", "Our DFT code, r²SCAN DFPT Γ-point phonons with their ground state (8 atoms, 18 k-points): 33 s on 4 vCPUs (Intel Xeon).", "Our DFT code, r²SCAN DFPT Γ-point phonons with their ground state (8 atoms, 126 k-points): 30 s on 16 vCPUs (Intel Xeon).", "Our DFT code, HSEsol single point (8 atoms, 48 k-points): 46 s on 16 vCPUs (AMD EPYC).", "Our DFT code, HSEsol DFPT permittivity and Born charges with their ground state (8 atoms, 48 k-points): 8.2 min on 16 vCPUs (AMD EPYC).", "Our DFT code, r²SCAN DFPT permittivity and Born charges with their ground state (8 atoms, 48 k-points): 64 s on 16 vCPUs (Intel Xeon).", "Our DFT code, r²SCAN DFPT permittivity and Born charges with their ground state (8 atoms, 126 k-points, 480-point k-mesh for the density and further k-points of its own for the field's response): 4.3 min on 16 vCPUs (Intel Xeon).", "Together these used 5.3 vCPU-hours."]}}